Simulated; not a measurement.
{"formula": "KNa3MoO5", "space_group": "C2/m", "property": "Bader charges", "method": {"name": "r²SCAN, with Bader's analysis of the density", "program": "our DFT code", "known_error": "In our tests on over 100 crystals, our DFT code's and VASP's mean charges of an element differed by 0.01 e in the median, and by about 0.3 e at most, in perchlorates, where our DFT code's match a calculation with all the electrons."}, "notes": ["Sites are numbered by element in the order of the structure's list, and are given only where an element's atoms differ by 0.05 e or more.", "A Bader charge is not an oxidation state: in a salt it's usually smaller, and in an alloy it also counts how the atoms share the space.", "Our own script averages the atoms' charges, and gives any maximum of the density on a bond between two like atoms of a non-metal or metalloid to those atoms.", "The remaining notes are on the crystal's structure and ground state.", "In a wide-gap oxide of Ti, V, Nb, Ta, Mo or W, the gap in r²SCAN is typically 0 to 15% below the measured edge of absorption, by our tests."], "values": {"mean_charges_e": {"K": 0.85, "Na": 0.87, "Mo": 2.75, "O": -1.24}, "charges_of_unlike_sites_e": {"O1": -1.27, "O2": -1.15, "O3": -1.27, "O4": -1.26}, "mean_basin_volumes_Å3": {"K": 19.0, "Na": 8.6, "Mo": 10.0, "O": 18.0}}, "structure": {"cell": {"a": 8.934, "b": 7.439, "c": 9.015, "beta": 104.07}, "sites": [["K", "4g", 0, 0.2493, 0], ["Na", "4i", 0.3099, 0, 0.2275], ["Na", "8j", 0.097, 0.2455, 0.3875], ["Mo", "4i", 0.1913, 0, 0.7595], ["O", "4i", 0.0222, 0, 0.242], ["O", "4i", 0.2451, 0, 0.9659], ["O", "4i", 0.4023, 0, 0.7507], ["O", "8j", 0.1644, 0.2178, 0.6562]], "relaxed_in": "r²SCAN", "starting_structure": "a calculated one from the Open Quantum Materials Database"}, "ground_state": {"method": "r²SCAN", "program": "our DFT code", "energy_above_hull_meV_per_atom": 0, "magnetic_order": "none"}, "run_times": {"this_property": ["Our DFT code, r²SCAN single point with Bader charges (20 atoms, 147 k-points): 17 s on 16 vCPUs (Intel Xeon)."]}}